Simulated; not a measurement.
{"formula": "Mg2CrSbO6", "space_group": "P2_1/m", "property": "relaxed structure and formation energy", "method": {"name": "r²SCAN+U (U = 1 eV on Cr)", "program": "dft", "known_error": "On oxides and halides with a U in our tests, it missed measured formation enthalpies by 0.03 eV per atom and volumes by 1% on average. Its competing phases and elements may have used any of our builds. Put on one zero, their energies agreed within 0.13 meV per atom in nine of ten, but about one magnetic run in fifty ended in another state."}, "notes": ["A learned potential took the relaxation's first steps, and DFT finished it. No distortion of lower symmetry was looked for, except any that an order of spins or orbitals brings, so the crystal may be unstable against one.", "The values with spin–orbit coupling rest on a further run, with no atom moved and the spins started along c. All the others leave it out.", "The hull is built from a list of measured and predicted phases of these elements, in the same method. Most of those were relaxed by a learned potential and then loosely by DFT, which in a few left the potential's cell as it was.", "The energies of the metals with a U, and of O₂, F₂ and Cl₂, each have a shift that is fitted to measured formation enthalpies.", "A label such as Mg1 counts that element's sites, in the structure's order.", "The formation energy is relative to hcp Mg, Cr's fitted energy, rhombohedral Sb and O₂'s fitted energy.", "Our list of phases has no other structure of this formula, so none was compared.", "The relaxed crystal is itself among the listed phases, one from the Materials Project.", "In our tests on oxides, the gap in r²SCAN with a U missed measured ones by 0.5 eV on average, and was about as often too wide as too narrow.", "r²SCAN+U can choose the wrong magnetic order, or give one to a crystal that really has none."], "caution": "Some of these results are doubtful; see the notes after them.", "structure": {"cell": {"a": 5.098, "b": 7.53, "c": 5.301, "beta": 90.35}, "sites": [["Mg", "2e", 0.0186, 0.25, 0.5722], ["Mg", "2e", 0.5006, 0.25, 0.0398], ["Cr", "2a", 0, 0, 0], ["Sb", "2d", 0.5, 0, 0.5], ["O", "2e", 0.6373, 0.25, 0.4308], ["O", "2e", 0.8746, 0.25, 0.9313], ["O", "4f", 0.1829, 0.0696, 0.3184], ["O", "4f", 0.3226, 0.0695, 0.8105]], "relaxed_in": "r²SCAN+U (U = 1 eV on Cr)", "before_relaxation": {"source": "a calculated one from the Alexandria database", "space_group": "P2_1/m", "cell": {"a": 5.182, "b": 7.633, "c": 5.363, "beta": 90.37}, "sites": [["Mg", "2e", 0.0177, 0.25, 0.5693], ["Mg", "2e", 0.5046, 0.25, 0.0372], ["Cr", "2a", 0, 0, 0], ["Sb", "2d", 0.5, 0, 0.5], ["O", "2e", 0.6376, 0.25, 0.4279], ["O", "2e", 0.8758, 0.25, 0.9288], ["O", "4f", 0.1826, 0.0698, 0.3201], ["O", "4f", 0.3243, 0.0697, 0.8116]]}}, "values": {"formation_energy_eV_per_atom": -2.365, "energy_above_hull_meV_per_atom": 92, "band_gap_eV": 2.35, "gap_is_direct": true, "least_direct_gap_eV": 2.35, "density_g_per_cm3": 5.2, "volume_Å3_per_atom": 10.18, "magnetic_order": "ferromagnetic", "kind_of_order_is_decided_in_this_method": false, "net_moment_μB_per_formula_unit": 3.0, "formation_energy_with_spin_orbit_eV_per_atom": -2.361, "band_gap_with_spin_orbit_eV": 2.35, "dimensions_of_bonding": 3, "is_polar": false, "nearest_neighbours_Å": {"Sb–O": 1.95, "Cr–O": 1.99, "Mg–O": 1.99}, "neighbours": {"Mg1": "8 O (4 at 2.04 to 2.09 and 4 at 2.41 to 2.68 Å)", "Mg2": "8 O (4 at 1.99 to 2.18 and 4 at 2.58 to 2.69 Å)", "Cr": "6 O (2 at 1.99, 2 at 2.00 and 2 at 2.02 Å) [CrO₆ octahedron, angles 86 to 94°]", "Sb": "6 O (4 at 1.95 and 2 at 2.04 Å) [SbO₆ octahedron, angles 86 to 94°]", "O1": "2 Sb at 2.04 Å and 2 Mg at 2.08 and 2.18 Å", "O2": "2 Mg at 1.99 and 2.04 Å and 2 Cr at 2.02 Å", "O3 and O4": "1 Sb at 1.95 Å, 1 Cr at 1.99 to 2.00 Å and 3 Mg (1 at 2.03 to 2.09 and 2 at 2.41 to 2.69 Å)"}, "shortest_distances_of_other_pairs_Å": {"Mg–Cr": 2.95, "Mg–Sb": 3.08, "Mg–Mg": 3.48, "Cr–Sb": 3.67, "Cr–Cr": 3.76, "Sb–Sb": 3.76}, "lowest_mixture_of_other_formulas": [{"formula": "Mg4Sb2O9", "space_group": "P-3c1", "share_of_atoms": 0.5, "formation_energy_eV_per_atom": -2.464, "structure_is_from": "Alexandria"}, {"formula": "MgCr2O4", "space_group": "Fd-3m", "share_of_atoms": 0.35, "formation_energy_eV_per_atom": -2.621, "structure_is_from": "the Materials Project"}, {"formula": "MgSb2O6", "space_group": "P4_2/mnm", "share_of_atoms": 0.15, "formation_energy_eV_per_atom": -2.053, "structure_is_from": "the Materials Project"}], "energy_above_that_mixture_meV_per_atom": 92}, "notes_on_the_results": {"notes": ["Through its 8 O, Mg1 shares faces with 2 Cr, edges with 4 Mg and 4 Sb, and corners with 6 Mg and 2 Cr. Through its 8 O, Mg2 shares faces with 2 Sb, edges with 4 Mg and 4 Cr, and corners with 6 Mg and 2 Sb. Through its 6 O, Cr shares faces with 2 Mg, edges with 4 Mg, and corners with 2 Mg, 2 Cr (Cr–O–Cr 137°) and 4 Sb. Through its 6 O, Sb shares faces with 2 Mg, edges with 4 Mg, and corners with 2 Mg, 4 Cr and 2 Sb (Sb–O–Sb 134°).", "The magnetic order is undecided, since the lowest states are too close to rank with confidence.", "Occupations of the d shells' natural orbitals, out of 1 for each spin, with U = 1 eV on Cr: Cr, majority 0.99, 0.98 × 2, 0.32, 0.28 and minority 0.24, 0.22, 0.10, 0.09, 0.08.", "The band gap is direct, at Γ. Both edges of the gap belong to the majority spin."]}, "run_times": {"relaxation_and_ground_state": ["The learned potential PET-OMat, first guess at the structure, which DFT may not use (20 atoms): 9 s on 4 vCPUs (AMD EPYC).", "r²SCAN+U single point, 4 runs (20 atoms): from 13 s (48 k-points, light settings) to 23 s (64 k-points, spin-polarised, light settings) on 4 vCPUs (AMD EPYC), summing to 69 s.", "r²SCAN+U single point, 23 runs (spin-polarised): from 8 s (20 atoms, 48 k-points, light settings) to 76 s (80 atoms, 64 k-points) on 16 vCPUs (AMD EPYC), summing to 7.7 min.", "r²SCAN+U relaxation (20 atoms, 54 k-points, spin-polarised, 6 steps): 16 s on 16 vCPUs (AMD EPYC).", "r²SCAN+U single point with band energies, 3 runs (20 atoms, spin-polarised): from 11 s (36 k-points, bands at 17 k-points) to 39 s (256 k-points, bands at 100 k-points) on 16 vCPUs (AMD EPYC), summing to 73 s.", "r²SCAN+U+SOC single point with band energies (20 atoms, 36 k-points, bands at 17 k-points): 2.2 min on 16 vCPUs (AMD EPYC).", "Together these used 3.1 vCPU-hours."]}}